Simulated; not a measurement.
{"formula": "K4HI2Cl", "space_group": "P2/m", "property": "band gap", "method": {"name": "HSE06, without phonons or spin–orbit coupling, but for the values that name the coupling", "program": "dft"}, "notes": ["The change that spin–orbit coupling makes to the gap is from HSE06 made self-consistent with it.", "Coordinates of k are in the reciprocal axes of the conventional cell."], "values": {"band_gap_eV": 4.81, "gap_type": "indirect", "valence_top_at": "zone-boundary point k = (0, 0.5, 0)", "conduction_bottom_at": "zone-boundary point k = (0.5, 0, 0)", "least_direct_gap_eV": 4.9, "least_direct_gap_at": "zone-boundary point k = (0, 0.5, 0)", "band_gap_with_spin_orbit_eV": 4.81, "least_direct_gap_with_spin_orbit_eV": 4.9}, "structure": {"cell": {"a": 7.965, "b": 4.603, "c": 8.045, "beta": 109.18}, "sites": [["K", "2m", 0.2538, 0, 0.787], ["K", "2n", 0.2303, 0.5, 0.2106], ["H", "1a", 0, 0, 0], ["I", "1f", 0, 0.5, 0.5], ["I", "1g", 0.5, 0, 0.5], ["Cl", "1e", 0.5, 0.5, 0]], "relaxed_in": "r²SCAN+rVV10", "starting_structure": "a calculated one from the Alexandria database"}, "ground_state": {"method": "r²SCAN+rVV10", "program": "dft", "energy_above_hull_meV_per_atom": 43, "band_gap_eV": 4.19, "band_gap_with_spin_orbit_eV": 4.18, "magnetic_order": "none"}, "notes_on_the_results": {"on_the_method": {"known_error": "In our tests on ten ionic halides to which it gave 4 to 6 eV, HSE06 was 1.1 to 2.6 eV narrower than the measured band gap."}}, "run_times": {"this_property": ["HSE06 single point with band energies, 2 runs (8 atoms): 8 s (16 k-points, bands at 1 k-point) and 17 s (18 k-points, bands at 3 k-points) on 16 vCPUs (Intel Xeon).", "HSE06+SOC single point with band energies (8 atoms, 18 k-points, bands at 3 k-points): 91 s on 16 vCPUs (Intel Xeon).", "Together these used 31 vCPU-minutes."]}}